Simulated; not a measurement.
{"formula": "YTiO3", "space_group": "Pnma", "property": "the elastic constants, and the bulk, shear and Young's moduli, in HSE06", "method": {"name": "small strains in HSE06, starting from the crystal as relaxed in HSE06", "program": "dft", "run_in": "HSE06", "as_run": ["The DFT code strained the relaxed crystal in HSE06. Its stresses aren't corrected for its coarse k-mesh, since we make no such correction for a magnetic insulator."], "in_general": "The crystal is relaxed in HSE06, with D3 dispersion if its ground state is in HSE06+D3 or has layers, chains or molecules, and strained slightly along each independent direction, in its magnetic order. Each cell's atoms are relaxed on a coarse k-mesh, and r²SCAN's change of stress on a fine one corrects for that, except in magnetic, correlated or nearly gapless insulators. The moduli are Hill's means at 0 K. The DFT code relaxes the crystal and each strained cell's atoms, and gives the stresses. Our own scripts combine them and fit the constants."}, "notes": ["The DFT code strained the relaxed crystal in HSE06. Its stresses aren't corrected for its coarse k-mesh, since we make no such correction for a magnetic insulator."], "values": {"bulk_modulus_in_HSE06_in_GPa": 190, "shear_modulus_in_HSE06_in_GPa": 75, "Young's_modulus_in_HSE06_in_GPa": 198}, "structure": {"cell": {"a": 5.699, "b": 7.591, "c": 5.317}, "sites": [["Y", "4c", 0.0745, 0.25, 0.4766], ["Ti", "4a", 0, 0, 0], ["O", "4c", 0.4562, 0.25, 0.6237], ["O", "8d", 0.1898, 0.5585, 0.6913]], "relaxed_in": "HSE06", "starting_structure": "a measured one from the Crystallography Open Database"}, "notes_on_the_results": {"notes": ["Elastic constants in GPa (atoms relaxed under strains of about 1%, x along a and y in the plane of a and b): C₁₁ = 312, C₁₂ = 163, C₁₃ = 163, C₂₂ = 259, C₂₃ = 109, C₃₃ = 296, C₄₄ = 67.0, C₅₅ = 74.9, C₆₆ = 93.6.", "A polycrystal, by Hill's mean: bulk modulus 190 GPa, shear modulus 74.6 GPa, Young's modulus 198 GPa, Poisson's ratio 0.33."]}, "run_times": {"this_calculation": ["HSE06 relaxation in a fixed cell for the elastic constants, 7 runs (20 atoms, 32 k-points, spin-polarised): from 9.0 min to 21 min (both of those: 6 steps) on 16 vCPUs, summing to 1.7 h."]}}